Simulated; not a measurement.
{"formula": "C12H20AuF6N4Sb", "space_group": "P-1", "property": "effective masses", "method": {"name": "r²SCAN+rVV10 without spin–orbit coupling or phonons, as the bare bands' conductivity masses, averaged over each edge's carriers at 300 K", "program": "The DFT code and BoltzTraP2 26.3.1"}, "notes": ["A carrier's mass is the harmonic mean over directions.", "The distance to the next band is the least at one k-point, among the states within 0.1 eV of the edge.", "Spin–orbit coupling on its heavy atoms can change the masses markedly.", "Values are capped at 50 mₑ. A heavier mass is only rough, and the interpolation's noise can make it far too light.", "Coordinates of k are in the reciprocal axes of the conventional cell.", "The remaining notes are on the crystal's structure and ground state.", "In a crystal of molecules, the gap in r²SCAN+rVV10 was typically 35 to 45% narrower than by G₀W₀ in our tests."], "structure": {"cell": {"a": 7.155, "b": 7.652, "c": 8.169, "alpha": 87.02, "beta": 82.48, "gamma": 70.91}, "sites": [["N", "2i", 0.1162, 0.7337, 0.9339], ["N", "2i", 0.2014, 0.5958, 0.0399], ["H", "2i", 0.0373, 0.287, 0.4081], ["H", "2i", 0.0004, 0.9115, 0.6636], ["H", "2i", 0.2569, 0.502, 0.2758], ["H", "2i", 0.0346, 0.6934, 0.2643], ["H", "2i", 0.193, 0.7519, 0.5364], ["H", "2i", 0.3095, 0.3742, 0.6946], ["H", "2i", 0.2889, 0.2076, 0.1226], ["H", "2i", 0.2718, 0.7268, 0.2302], ["H", "2i", 0.5043, 0.2723, 0.1134], ["H", "2i", 0.5337, 0.845, 1.0547], ["Au", "1a", 0, 0, 0], ["Sb", "1f", 0.5, 0, 0.5], ["C", "2i", 0.0719, 0.7655, 0.6362], ["C", "2i", 0.1496, 0.6586, 0.7832], ["C", "2i", 0.1901, 0.6324, 0.2134], ["C", "2i", 0.2588, 0.4714, 0.7943], ["C", "2i", 0.2891, 0.4349, 0.9584], ["C", "2i", 0.393, 0.2586, 0.0399], ["F", "2i", 0.2642, 0.0644, 0.6506], ["F", "2i", 0.3634, 0.9471, 0.3351], ["F", "2i", 0.4341, 0.2502, 0.4278]], "relaxed_in": "r²SCAN+rVV10", "starting_structure": "a measured one from the Crystallography Open Database"}, "values": {"electron_mass_mₑ": 5.3, "electron_masses_by_direction_mₑ": {"at 18° from [10−1]": 4.1, "at 23° from the normal to the ac plane": 5.9, "at 14° from [111]": 6.6}, "electron_density_of_states_mass_mₑ": 5.1, "effective_density_of_conduction_states_at_300_K_per_cm3": 2.9e+20, "conduction_bottom_at": "zone-boundary point k = (0, 0, 0.5)", "distance_to_the_next_conduction_band_eV": 0.78, "hole_mass_mₑ": 4.3, "hole_masses_by_direction_mₑ": {"at 17° from the normal to the ac plane": 1.7, "at 17° from a": 8.7, "normal to the ab plane": "over 50"}, "hole_density_of_states_mass_mₑ": 6.7, "effective_density_of_valence_states_at_300_K_per_cm3": 4.3e+20, "valence_top_at": "zone-boundary point k = (0.5, 0, 0.5)", "distance_to_the_next_valence_band_eV": 0.36}, "ground_state": {"method": "r²SCAN+rVV10", "program": "dft", "energy_above_hull_meV_per_atom": 200, "magnetic_order": "none"}, "notes_on_the_results": {"notes": ["Holes, whose edge lies at the zone-boundary point k = (0.5, 0, 0.5): 1.70 mₑ at 17° from the normal to the ac plane, 8.67 at 17° from a and 2800 normal to the ab plane, with a harmonic mean of 4.26. Their density-of-states mass, with all bands and valleys, is 6.66 mₑ. At the edge's own wavevector, the next band lies 0.54 eV lower. Among the states within 0.1 eV of the edge, that vertical distance falls to about 0.36 eV.", "The remaining notes are on the crystal's structure and ground state.", "Its volume ends 10% smaller than in the measured structure from which it began. The calculation leaves out thermal and zero-point expansion."], "on_the_method": {"known_error": "We have no test on crystals of molecules or on bands as narrow as its electrons' and holes', whose masses depend strongly on the functional, and whose real carriers often hop as small polarons."}}, "run_times": {"this_property": ["r²SCAN+rVV10 single point with band energies, 6 runs (44 atoms, 24 k-points): from 14 s (bands at 1 k-point) to 54 s (bands at 320 k-points) on 16 vCPUs (Intel Xeon), summing to 3.6 min.", "BoltzTraP2, band interpolation and Boltzmann transport (44 atoms, 3 bands, 586 irreducible k-points): 7 s on 4 vCPUs (AMD EPYC).", "Together these used 58 vCPU-minutes."]}}